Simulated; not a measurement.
{"formula": "RbCoHfS3", "space_group": "P2_1/m", "property": "refractive index and optical absorption", "method": {"name": "r²SCAN by independent particles, moved to HSE06's gap, without excitons, local fields, phonons or spin–orbit coupling", "program": "dft", "known_error": "We have no test on magnets, and in our tests on 54 other crystals with direct gaps over 1.2 eV, it missed the refractive index measured below the gap by 3% on average."}, "notes": ["In a magnet one shift for all transitions is crude, and those within an ion's own shell, which colour many such crystals, are missing.", "HSE06 can open a false gap in a magnetic chalcogenide, pnictide or intermetallic compound of V, Cr, Fe, Co or Ni that is really a metal, or make a real gap far too wide: in one of our tests three times the measured one.", "The onsets share the error of HSE06's gap. In our tests on 44 magnetic insulators of 3d metals, HSE06 missed the measured gap, mostly an edge of absorption, by 0.7 eV on average, and was usually too wide.", "Coordinates of k are in the reciprocal axes of the conventional cell.", "The remaining notes are on the crystal's structure and ground state.", "r²SCAN's large moments can open a gap in a chalcogenide or pnictide of Fe, Co or Ni that is really a metal, as FeSe is, though a real gap may also be over twice as wide.", "r²SCAN can choose the wrong magnetic order, or give one to a crystal that really has none."], "values": {"refractive_index_at_long_wavelengths": 2.6, "electronic_permittivity": 6.77, "refractive_index_at_589_nm": 2.64, "refractive_index_at_589_nm_by_polarisation": {"at 3° from a": 2.36, "nearly perpendicular to the ab plane": 2.55, "along b": 2.99}, "birefringence_at_long_wavelengths": 0.573, "birefringence_at_589_nm": 0.622, "abbe_number": null, "onset_of_direct_absorption_at_1_per_μm_eV": 1.36, "onset_above_band_gap_eV": 0.12, "onset_of_direct_absorption_at_10_per_μm_eV": 1.94, "direct_absorption_at_589_nm_per_μm": 7.2, "efficiency_of_an_ideal_solar_cell_0.5_μm_thick_by_direct_absorption_percent": 29.1}, "structure": {"cell": {"a": 8.775, "b": 3.698, "c": 9.37, "beta": 113.78}, "sites": [["Rb", "2e", 0.2277, 0.25, 0.2511], ["Co", "2e", 0.0798, 0.25, 0.6046], ["Hf", "2e", 0.687, 0.25, 0.1627], ["S", "2e", 0.1249, 0.25, 0.8623], ["S", "2e", 0.5266, 0.25, 0.8564], ["S", "2e", 0.7908, 0.25, 0.4533]], "relaxed_in": "r²SCAN", "starting_structure": "a calculated one from the Alexandria database"}, "ground_state": {"method": "r²SCAN", "program": "dft", "energy_above_hull_meV_per_atom": 0, "magnetic_order": "antiferromagnetic"}, "notes_on_the_results": {"notes": ["Every transition is moved up by 0.55 eV, which makes the least direct gap 1.35 eV, as in HSE06. The band gap in HSE06 is 1.24 eV, and without phonons nothing is absorbed between the two.", "The transition across r²SCAN's least direct gap, at the zone-boundary point k = (0, 0, 0.5), is weak: its Kane energy 2|p|²/m is 0.12 eV, as a mean over polarisations. The first transition at that point whose mean Kane energy is 1 eV or more lies 1.90 eV higher.", "Some polarisation reaches 1 per μm at 1.35 eV, and at 1.75 eV all of them do, a spread of 0.40 eV. The first polarisation lies at 54° from c and the last at 32° from a, 89° apart.", "Up to 8 eV, the mean ε₂, smoothed by 0.1 eV, has peaks of 2.5 at 2.0 eV, 4.8 at 3.2 eV, 5.5 at 4.0 eV and 6.4 at 7.0 eV.", "Light of 589 nm lies above the direct gap, so the index there is the real part of a complex one, which we haven't tested and which can change fast with the wavelength. The mean index doesn't rise from 656 nm to 486, where it is 2.93 and 2.86, so it has no Abbe number.", "Sunlight (AM1.5G) offers 38.1 mA/cm² above the band gap of 1.24 eV, of which a film 500 nm thick on a mirror, with no reflection at its front, absorbs 33.6 by direct transitions. With only the radiative loss of a perfect absorber with that gap, a film's efficiency would be 29.1%.", "The remaining notes are on the crystal's structure and ground state.", "Against the structure on which the magnetic orders were first compared, the lowest one's relaxation shifts atoms by up to 0.10 Å."]}, "run_times": {"this_property": ["HSE06 single point with band energies (12 atoms, 36 k-points, bands at 5 k-points, spin-polarised): 3.7 min on 16 vCPUs (Intel Xeon).", "r²SCAN single point with independent-particle optics (12 atoms, 144 k-points, 72-point k-mesh for the optics, 142 bands, k·p interpolation between the k-points, spin-polarised): 94 s on 16 vCPUs (Intel Xeon).", "r²SCAN single point with independent-particle optics (12 atoms, 144 k-points, 1 k-point for the optics, 38 empty bands, spin-polarised): 1.7 min on 16 vCPUs (Intel Xeon).", "Together these used 1.9 vCPU-hours."]}}